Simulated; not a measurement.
{"step": "Al(N(CH3)2)* → Al* + N(CH3)2*", "face": "RhAl(110)", "about": "Part of a network of reactions for the thermal atomic layer deposition of RhAl on itself. The slab was cut from the crystal at rev-vdW-DF2's lattice (a = 2.990 Å), and is 6.4 Å thick, with its lowest 50% of atoms held and Al and Rh outermost. In rev-vdW-DF2 it had the lowest surface energy of 8 endings of 5 low-index faces that aren't polar, each in its smallest cell, at chemical potentials midway between those of the film's equilibria with its two neighbouring solids. In rev-vdW-DF2's tests of this slab with Cl, CO and an adatom, a finer k-mesh than the energies' moved an energy of adsorption by up to 0.04 eV (2.3%), a wider cell (where the site was the same) by 0.009 eV (0.5%), and more held layers by 0.06 eV (3.7%), where the percentages are of those energies' mean size.", "method": "Plane-wave PAW DFT in our DFT code. rev-vdW-DF2 made the structures and vibrations, from starts that learned potentials proposed, and r²SCAN+rVV10, optB88-vdW and RPBE are single points on those structures. optB88-vdW is close kin to rev-vdW-DF2, so their agreement shows little, and RPBE has no dispersion, so it binds large fragments too weakly. A star marks what is adsorbed. Each fragment is alone in its cell on a clean face, where a film that grows is crowded and rough. Energies are electronic, with no zero-point energy unless they say so. The slab is Al32Rh32, with its lowest 32 atoms held, in a cell of 1.01 nm² by 25 Å, with a dipole correction. Its k-mesh is 2×2 shifted for structures and 3×3 for energies, which are extrapolated from a Gaussian smearing of 0.2 eV. Each energy had a search for lower electronic states. rev-vdW-DF2's also tested for a magnet, and the other methods have spin only where it found one. Wavenumbers are with the slab held still, so by the reduced mass the stretch of a bond to one of its atoms is too low, by up to about half where that atom is much the lighter. Reactants and products are each at their lowest found, and apart, from runs that aren't among those timed here. Atoms count as bonded within 1.22 times the sum of their covalent radii plus 0.1 Å, and hollows of different stacking aren't told apart.", "search": "The learned potential PET-MAD began 18 scans and 40 guesses with the bonds half made, and refined the lowest, which it also tried at 24 other places. Another learned potential climbed from 32 copies of the lowest tops. DFT tried 1 of the lowest paths, and a lower one may exist. Moves between sites and conformers are taken to be faster than the step. One calculator jumped between all these structures, which is the likely cause of any warning on its trajectory's energy.", "known_errors": ["Against 15 barriers of small molecules on Ru, Rh, Ir and NiAl, derived from measurements (three are those of functionals that match molecular beams, one of them RPBE), the mean absolute error was 0.41 eV (46% of the mean size) in rev-vdW-DF2, 0.50 (55%) in r²SCAN+rVV10, 0.35 (39%) in optB88-vdW and 0.16 (18%) in RPBE. On average rev-vdW-DF2 put the 7 from the gas 0.56 eV (77%) too low, the 5 splittings on the surface 0.29 eV (31%) too low and the 3 recombinations 0.28 eV (22%) too high. In rev-vdW-DF2, 29 differences between them of over 0.2 eV (0.87 on average) were 58% off, and 86% had the right sign. So rev-vdW-DF2 missed our pass mark (0.2 eV and 25%, with differences under 50% off and 85% right in sign). RPBE met it. Trends between faces are barely tested. No measured case had a halogen, a precursor or a large ligand, or was on Mo or a silicide.", "In all 26 whole reactions that were checked against tabulated enthalpies (of metal halides, carbonyls and RuO₄), all four methods put the way from the gaseous precursor to the film too far uphill, by a mean 1.6 to 1.9 eV a molecule (47% to 57% of the mean size). Their spread doesn't show this error, and how it's shared among the steps is unknown.", "A random 162 steps were searched again on PET-MAD alone, about three times as hard and from another seed. In rev-vdW-DF2 its top was over 0.1 eV lower (about 14% of a typical barrier) in 24, and that much higher in 11. Only 10 of the lower ones were converged saddles that lead to the products, and those were at most 0.5 eV lower.", "As a test of the program alone, VASP made r²SCAN+rVV10 single points on the same structures for 1099 steps of smaller fragments without spin. Its barriers differed from our DFT code's by a mean 0.004 eV (0.6% of their mean size), and by at most 0.03."], "outcome": "The top is a saddle that was converged on DFT's forces, with a negative curvature along its mode. DFT relaxations from its two sides gave the structures before and after it. Those could stop at 0.05 eV/Å, so either may be a shelf and no true minimum.", "top_above_the_reactants_eV": {"rev-vdW-DF2": 1.16, "r²SCAN+rVV10": 1.26, "optB88-vdW": 1.18, "RPBE": 1.75, "range": "0.59 eV, 44% of their mean size (0.10 eV without RPBE)"}, "reaction_energy_eV": {"rev-vdW-DF2": 0.8, "r²SCAN+rVV10": 0.86, "optB88-vdW": 0.84, "RPBE": 1.44, "range": "0.64 eV, 65% of their mean size (0.06 eV without RPBE)", "signs": "agree"}, "rates": {"about": "By transition-state theory, at kT/h over the highest in free energy of the top and the two sides, with no tunnelling, diffusion or count of equivalent paths. Where two fragments meet, a constant is per site, and is to be multiplied by both coverages. The adsorbate's atoms vibrate harmonically on a rigid slab, with imaginary modes and those under 50 cm⁻¹ raised to that, which understates the entropy of what is loosely bound.", "°C": [200, 300, 400], "forward": {"rev-vdW-DF2_zero_point_change_to_the_top_eV": -0.04, "rev-vdW-DF2_prefactor_over_the_top_at_300_°C_per_s": "2.6e+11", "log10_rate_constant_per_s": {"rev-vdW-DF2": [-0.5, 1.6, 3.0], "r²SCAN+rVV10": [-1.6, 0.7, 2.3], "optB88-vdW": [-0.7, 1.4, 2.9], "RPBE": [-6.8, -3.7, -1.4], "range": [6.3, 5.3, 4.4], "range_without_RPBE": [1.1, 0.9, 0.7]}}, "backward": {"rev-vdW-DF2_zero_point_change_to_the_top_eV": -0.02, "rev-vdW-DF2_prefactor_over_the_top_at_300_°C_per_s": "6.9e+12", "log10_rate_constant_per_s": {"rev-vdW-DF2": [9.2, 9.9, 10.4], "r²SCAN+rVV10": [8.8, 9.6, 10.1], "optB88-vdW": [9.4, 10.0, 10.5], "RPBE": [9.7, 10.3, 10.7], "range": [0.9, 0.7, 0.6], "range_without_RPBE": [0.6, 0.4, 0.4]}}}, "in_rev-vdW-DF2": {"apart": {"Al(N(CH3)2)*": "Al to 2 Al and 2 Rh", "Al*": "Al to 2 Al and 2 Rh", "N(CH3)2*": "N to 1 Al and 1 Rh"}, "along_the_path": {"before": {"eV_against_the_top_on_the_structures_mesh": -1.14, "parting_Al1–N6_Å": 1.78, "bonded": "Al to 2 Al and 2 Rh"}, "top": {"eV_against_the_top_on_the_structures_mesh": 0.0, "parting_Al1–N6_Å": 2.66, "bonded": "Al to 2 Al and 2 Rh; N to 1 Al"}, "after": {"eV_against_the_top_on_the_structures_mesh": -0.2, "parting_Al1–N6_Å": 3.35, "bonded": "Al to 2 Al and 2 Rh; N to 1 Al and 1 Rh"}}, "at_the_top": {"bonds_to_the_slab_Å": {"Al1–Rh(s)": [2.4, 2.42], "Al1–Al(s)": [2.68, 2.95], "N6–Al(s)": [1.96]}, "own_bonds_Å": {"C2–N6": 1.47, "N6–C7": 1.47}, "bader_charge_e": 0.36, "bader_charges_e": {"Al1": 1.07, "C2": 0.31, "N6": -1.3, "C7": 0.3}, "work_function_eV": {"clean": 5.05, "with_it": 4.22}, "d_band_centre_of_the_bonded_atoms_when_clean_eV": -1.61, "largest_move_of_a_slab_atom_Å": 0.13, "wavenumbers_cm-1": "190i 93 117 139 185 200 245 261 261 289 323 475 894 1010 1060 1097 1110 1187 1373 1384 1396 1418 1426 1445 2790 2839 2878 2929 2942 2974", "structure_Å": "Al1 0.00 0.00 1.77; C2 2.93 -0.14 2.81; H3 3.98 -0.36 3.08; H4 2.34 -0.10 3.75; H5 2.89 0.86 2.36; N6 2.39 -1.17 1.91; C7 2.39 -2.44 2.64; H8 2.02 -3.27 2.00; H9 1.72 -2.39 3.53; H10 3.40 -2.71 3.00; Al(s) -1.89 1.34 -0.05; Al(s) 1.72 -1.15 0.07; Rh(s) -0.97 -1.15 -0.10; Rh(s) 0.75 1.31 -0.13"}}, "run_times": ["a search for a fragment's poses with the learned potential PET-MAD (74 atoms): 496 s on 16 vCPUs (Intel Xeon).", "a search for a step's saddles with the learned potential PET-MAD (74 atoms): 418 s on 16 vCPUs (Intel Xeon).", "rev-vdW-DF2 search for a saddle and its ends in our DFT code, with the learned potential PET-MAD choosing the steps (74 atoms): 1,024 s on 16 vCPUs (Intel Xeon).", "rev-vdW-DF2 relaxation of a slab in our DFT code (64 atoms): 21 s on 16 vCPUs (AMD EPYC).", "rev-vdW-DF2 single point on a slab in our DFT code, with a search for lower electronic states, 3 runs (64 to 74 atoms): 12 to 285 s each on 16 vCPUs (AMD EPYC, Intel Xeon).", "r²SCAN+rVV10 single point on a slab in our DFT code, with a search for lower electronic states, 2 runs (64 to 74 atoms): 72 to 477 s each on 16 vCPUs (AMD EPYC, Intel Xeon).", "optB88-vdW single point on a slab in our DFT code, with a search for lower electronic states, 2 runs (64 to 74 atoms): 21 to 36 s each on 16 vCPUs (AMD EPYC).", "RPBE single point on a slab in our DFT code, with a search for lower electronic states, 2 runs (64 to 74 atoms): 18 to 24 s each on 16 vCPUs (AMD EPYC).", "searches for saddles and their ends with a learned potential, and not DFT (74 atoms): 20 s on one shared H100.", "rev-vdW-DF2 force constants of an adsorbate by finite differences in our DFT code, 2 runs (74 atoms): 479 to 1,171 s each on 16 vCPUs (Intel Xeon)."]}